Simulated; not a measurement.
{"formula": "Eu3BiV4O16", "space_group": "C222", "property": "relaxed structure and formation energy", "method": {"name": "r²SCAN", "program": "our DFT code", "known_error": "On oxides and halides in our tests, it missed measured formation enthalpies by 0.07 eV per atom and volumes by 1% on average. Its competing phases and elements may have used any of our builds. Put on one zero, their energies agreed within 0.13 meV per atom in nine of ten, but about one magnetic run in fifty ended in another state."}, "notes": ["A learned potential took the relaxation's first steps, and DFT finished it. No distortion of lower symmetry was looked for, except any that an order of spins or orbitals brings, so the crystal may be unstable against one.", "The values with spin–orbit coupling rest on a further run, with no atom moved and the spins started along c. All the others leave it out. In our tests on six compounds, our DFT code and VASP differed by 0.01 eV per atom on average in the coupling's effect on the formation energy.", "The hull is built from a list of measured and predicted phases of these elements, in the same method. Most of those were relaxed by a learned potential and then loosely by DFT, which in a few left the potential's cell as it was.", "In our tests the cohesive energies of 22 transition metals missed by 0.4 eV per atom on average, and a compound carries its elements' errors in proportion.", "Without spin–orbit coupling, which lowers free atoms of Tl, Pb, Bi and Po, the cohesive energy is too high.", "A label such as Eu1 counts that element's sites, in the structure's order.", "Our list of phases has no other structure of this formula, so none was compared.", "r²SCAN puts Eu's filled 4f levels too high, which narrows the gap of a compound of divalent Eu or closes it, and its volume can be 5% too small. It also binds trivalent Eu too weakly, by about 0.6 eV for each Eu atom beyond its usual error, in our test against measurement.", "Beside the open 4f shell of trivalent Ce, Eu or Yb, the gap in r²SCAN usually opens at the 4f levels, and was 4 to 8 times too narrow in our tests on five oxides.", "r²SCAN can choose the wrong magnetic order, or give one to a crystal that really has none."], "caution": "Some of these results are doubtful; see the notes after them.", "values": {"formation_energy_eV_per_atom": -2.763, "energy_above_hull_meV_per_atom": 0, "cohesive_energy_eV_per_atom": 5.8, "band_gap_eV": 0.45, "density_g_per_cm3": 5.55, "volume_Å3_per_atom": 14.03, "magnetic_order": "ferromagnetic", "kind_of_order_is_decided_in_this_method": false, "net_moment_μB_per_formula_unit": 18.0, "formation_energy_with_spin_orbit_eV_per_atom": -2.749, "band_gap_with_spin_orbit_eV": 0.47, "dimensions_of_bonding": 3, "is_polar": false, "nearest_neighbours_Å": {"V–O": 1.71, "Eu–O": 2.36, "Bi–O": 2.39}, "neighbours": {"Eu1 and Eu2": "8 O at 2.36 to 2.48 Å", "Bi": "8 O (4 at 2.39 and 4 at 2.49 Å) [distorted BiO₈ triangular dodecahedron]", "V1, V2 and V3": "4 O at 1.71 Å [VO₄ tetrahedron, angles 100 to 114°]", "O1 and O3": "1 V at 1.71 Å, 1 Bi at 2.39 to 2.49 Å and 1 Eu at 2.37 to 2.47 Å", "O2 and O4": "1 V at 1.71 Å and 2 Eu at 2.36 to 2.48 Å"}, "shortest_distances_of_other_pairs_Å": {"Eu–V": 3.19, "Bi–V": 3.19, "V–V": 3.95, "Eu–Eu": 3.96, "Eu–Bi": 3.97}, "lowest_mixture_of_other_formulas": [{"formula": "EuVO4", "space_group": "I4_1/amd", "share_of_atoms": 0.5, "formation_energy_eV_per_atom": -2.981, "structure_is_from": "the Materials Project"}, {"formula": "EuBiV2O8", "space_group": "I-4m2", "share_of_atoms": 0.5, "formation_energy_eV_per_atom": -2.546, "structure_is_from": "the Materials Project"}], "energy_above_that_mixture_meV_per_atom": 0}, "structure": {"cell": {"a": 6.38, "b": 10.285, "c": 10.259}, "sites": [["Eu", "2a", 0, 0, 0], ["Eu", "4k", 0.25, 0.25, 0.2488], ["Bi", "2c", 0.5, 0, 0.5], ["V", "2b", 0, 0.5, 0], ["V", "2d", 0, 0, 0.5], ["V", "4k", 0.25, 0.25, 0.7519], ["O", "8l", 0.0788, 0.3396, 0.6606], ["O", "8l", 0.0783, 0.1598, 0.8422], ["O", "8l", 0.17, 0.0909, 0.4085], ["O", "8l", 0.171, 0.4093, 0.0904]], "relaxed_in": "r²SCAN", "before_relaxation": {"source": "a guess, made by putting other elements into another crystal's structure, and relaxing or resizing it with learned potentials", "space_group": "C222", "cell": {"a": 6.381, "b": 10.301, "c": 10.304}, "sites": [["Eu", "2a", 0, 0, 0], ["Eu", "4k", 0.25, 0.25, 0.2488], ["Bi", "2c", 0.5, 0, 0.5], ["V", "2b", 0, 0.5, 0], ["V", "2d", 0, 0, 0.5], ["V", "4k", 0.25, 0.25, 0.7508], ["O", "8l", 0.0775, 0.3407, 0.6604], ["O", "8l", 0.0792, 0.1588, 0.8414], ["O", "8l", 0.1712, 0.0916, 0.4089], ["O", "8l", 0.1713, 0.4087, 0.0903]]}}, "notes_on_the_results": {"notes": ["Another state ties with parallel spins, which are shown by convention.", "The lowest orders that were compared lie within 1 meV per magnetic atom of each other, so in this method the crystal would order only below about 10 K, if at all, unless other pairs of spins couple more strongly.", "Through its 8 O, Eu1 shares edges with 4 Eu and 2 V, and corners with 4 V. Through its 8 O, Eu2 shares edges with 2 Eu, 2 Bi and 2 V, and corners with 4 V. Through its 8 O, Bi shares edges with 4 Eu and 2 V, and corners with 4 V. Through its 4 O, V1 shares edges with 2 Eu, and corners with 4 Eu. Through its 4 O, V2 shares edges with 2 Bi, and corners with 4 Eu. Through its 4 O, V3 shares edges with 2 Eu, and corners with 2 Eu and 2 Bi.", "The formation energy is relative to distorted bcc Eu (antiferromagnetic in r²SCAN), rhombohedral Bi, bcc V and O₂ molecules.", "The relaxed crystal is itself among the listed phases, one built by analogy with a form of Gd₃YV₄O₁₆.", "Its Eu has a moment of about 6 μB, which marks it as trivalent, or nearly so. The real trivalent ion has no moment in its ground state, since its orbital moment, which is left out here, cancels its spin. r²SCAN also puts its one empty majority-spin 4f level at or just above the Fermi level, which closes any real gap or makes it far too narrow.", "The magnetic order is undecided, since the lowest states are too close to rank with confidence.", "The gap depends on the order: in r²SCAN and on the same k-points, another state, with opposed spins and no net moment, has a gap that is 0.06 eV wider.", "Whether the band gap is direct is left open, since the calculated cell is nearly 2 copies of a smaller one, whose bands it folds together.", "Spin–orbit coupling changes the gap by at most a third, and on average narrows the direct gaps by under a third of the least one, so the bands are taken not to be inverted by it."]}, "run_times": {"relaxation_and_ground_state": ["The learned potential PET-OMat, first guess at the structure, which DFT may not use (24 atoms): 9 s on 4 vCPUs (AMD EPYC).", "Our DFT code, r²SCAN single point, 3 runs (24 atoms, 32 k-points, spin-polarised): from 64 s (light settings) to 68 s on 4 vCPUs (Intel Xeon), summing to 3.3 min.", "Our DFT code, r²SCAN single point, 13 runs (spin-polarised): from 15 s (24 atoms, 32 k-points, light settings) to 1.7 min (48 atoms, 54 k-points) on 16 vCPUs, summing to 8.4 min.", "Our DFT code, r²SCAN relaxation, 2 runs (spin-polarised): 46 s (48 atoms, 24 k-points, 5 steps) and 69 s (24 atoms, 48 k-points, 6 steps) on 16 vCPUs.", "Our DFT code, r²SCAN single point with band energies, 3 runs (24 atoms, spin-polarised): from 26 s (108 k-points, bands at 22 k-points) to 1.7 min (108 k-points, bands at 97 k-points) on 16 vCPUs, summing to 2.7 min.", "Our DFT code, r²SCAN+SOC single point with band energies, 2 runs (24 atoms, 32 k-points): 62 s (with a search for the band edges over many further k-points) and 76 s (bands at 18 k-points) on 16 vCPUs (Intel Xeon).", "Together these used 4.3 vCPU-hours."]}}